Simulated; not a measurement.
{"formula": "Rh2MoIn", "space_group": "P4/mmm", "property": "orbital make-up of the electronic states", "method": {"name": "r²SCAN, with Löwdin's projections of the states", "program": "our DFT code", "known_error": "In our tests on 61 crystals, our DFT code and VASP agreed within 0.05 eV on a centre and 1 point on a share nine times in ten, but another choice of orbitals often changes a share by 10 to 60% of itself, and typically moves a centre by 0.1 eV, or by 0.3 for an early metal's d and 0.7 for a metal's p."}, "notes": ["Our DFT code projects the states on free atoms' orbitals, made orthogonal by Löwdin's method, and our own script averages over energy, so counts and shares are approximate.", "A shell's centre is the mean energy of the middle 80% of its filled states, over all its element's atoms, and its marks are the means around their 10% and 90% points. Its count includes its share of the bonds, so a formally empty shell has one too.", "Energies are from the Fermi level, and states are counted down to −12 eV, or −17 for Mo 4d, In 5s and In 5p. A shell may have gaps between its marks, so its centre is a mean and needn't be a level. Weight in a distant band can pull a mark far out, and the centre too.", "Densities of states are of both spins, and are converged to about 5%, except beside narrow peaks and in dips. Those at the Fermi level are averaged over about 0.1 eV, so beside a steep edge they take in its tail.", "The rest of the states lies in shells that aren't named, such as most elements' outer s, or in no orbital, as between the atoms. Most metals' empty p shells aren't projected on, so their neighbours' counts and shares take in part of that weight.", "These states are calculated without spin–orbit coupling, which would split In 5p."], "structure": {"cell": {"a": 2.867, "c": 7.528}, "sites": [["Rh", "2g", 0, 0, 0.2376], ["Mo", "1c", 0.5, 0.5, 0], ["In", "1d", 0.5, 0.5, 0.5]], "relaxed_in": "r²SCAN", "starting_structure": "a calculated one from the Alexandria database"}, "values": {"filled_shells": {"Rh 4d": {"electrons_per_atom": 8.3, "centre_eV": -2.92, "lower_mark_eV": -4.9, "upper_mark_eV": -1.1}, "Mo 4d": {"electrons_per_atom": 5.0, "centre_eV": -2.85, "lower_mark_eV": -5.0, "upper_mark_eV": -0.6}, "In 5s": {"electrons_per_atom": 1.0, "centre_eV": -6.93, "lower_mark_eV": -9.9, "upper_mark_eV": -2.4}, "In 5p": {"electrons_per_atom": 2.2, "centre_eV": -4.25, "lower_mark_eV": -8.3, "upper_mark_eV": -1.1}}, "states_at_the_fermi_level_per_eV_per_atom": 0.52, "mean_states_per_eV_per_atom_in_ranges_from_the_fermi_level": {"−1.5 to 0 eV": 0.8, "−0.3 to 0 eV": 0.52, "0 to 0.3 eV": 0.51, "0 to 1.5 eV": 0.67}, "shares_at_the_fermi_level_percent": {"Mo 4d": 44, "Rh 4d": 42, "In 5p": 7, "In 5s": 1, "the rest": 6}, "states_at_the_fermi_level_per_eV_per_atom_of_its_element": {"Rh 4d": 0.44, "Mo 4d": 0.91, "In 5s": 0.02, "In 5p": 0.14}}, "ground_state": {"method": "r²SCAN", "program": "our DFT code", "energy_above_hull_meV_per_atom": 57, "magnetic_order": "none"}, "notes_on_the_results": {"notes": ["Within 1.5 eV of the Fermi level the density of states, per eV and atom and averaged over about 0.1 eV, is highest (1.19) at the lower end of that range. Within 1.5 eV of the Fermi level it is lowest (0.48) at −0.30 eV."]}, "run_times": {"this_property": ["Our DFT code, r²SCAN single point with density of states (4 atoms, 720 k-points, 4,761-point k-mesh for the density of states): 18 s on 4 vCPUs (AMD EPYC)."]}}